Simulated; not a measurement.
{"material": "amorphous Hf₅₆Nb₂₂La₁₆Y₆ oxide", "family": "amorphous high-κ oxides", "design": {"base": "Hf", "second": "Nb", "second_percent": 22, "third": "La", "third_percent": 16, "fourth": "Y", "fourth_percent": 6, "nitrogen": 0}, "nominal_atomic_percent": {"Hf": 18.67, "La": 5.33, "Nb": 7.33, "O": 66.67, "Y": 2.0}, "method": "One cell of this glass, which learned potentials quenched from the melt and DFT then relaxed. One cell's values scatter about the glass's. Springs kept the hot anions from pairing. So fast a quench leaves more disorder than a real glass has, and the composition may really crystallise or unmix. VASP then calculated the cells in r²SCAN+rVV10 at one k-point, without spin. A cell counts as relaxed if no force is over 0.15 eV/Å. A learned potential proposes how the ions follow a strain or a field, and directions in which it slides are pinned. That can leave one cell's modulus a fifth too high. The moduli are Voigt's averages, an upper bound. Neighbours are counted within 1.32 times the cation's usual distance to its three nearest anions, and their means are over the cations. The mean bond length averages each kind of bond's median. The formation energy is from the elements' crystals and molecules, whose runs had their own cutoff and k-meshes, with no correction. The electrons' responses are plain r²SCAN's. The spectrum is of independent electrons on a finer mesh, with the empty bands raised by HSE06's shift. Tauc's line is fitted where α is 30,000 to 200,000 per cm, and no gap is given where it ends well below the cells' lowest transitions. The index is at 633 nm, from ε∞ in a finite field, with that spectrum's dispersion.", "check_against_measurements": {"summary": "Against measurements on dense films and bulk glasses of oxides and oxynitrides, this method's mean error, and its root-mean-square error in a change, were: density 1% low and 5% (45 cases); Young's modulus 18% low and 21% (29 cases); index 1% high and 3% (34 cases); dielectric constant κ 3% low and 37% (76 cases); Tauc gap 13% low and 23% (31 cases, and 1 with no value). Over amorphous materials of all sorts, they were 1% high and 2% for 50 bond lengths, and 1% high and 13% for 53 coordination numbers. No formation energy or thermal conductivity was compared.", "properties": {"density": {"bar": "met", "least_change_taken_as_resolved": "12%"}, "Young's modulus": {"bar": "missed, with an error in a change of 21% (23% among films), against a bar of 11% and 64% for predicting no change", "least_change_taken_as_resolved": "26%"}, "refractive index": {"bar": "missed, with an error in a change of 4.1% among films, against a bar of 3.5% and 19% for predicting no change", "least_change_taken_as_resolved": "7%"}, "dielectric constant κ": {"bar": "missed, with an error in a change of 37% (45% among films), against a bar of 15% and 90% for predicting no change", "least_change_taken_as_resolved": "57%"}, "Tauc gap": {"bar": "missed, with an error in a change of 23%, against a bar of 9% and 39% for predicting no change", "least_change_taken_as_resolved": "26%"}, "mean bond length": {"bar": "missed, with an error in a change of 2.7% among films, against a bar of 2% and 22% for predicting no change", "least_change_taken_as_resolved": "4%"}, "mean coordination number": {"bar": "missed, with an error in a change of 13% (15% among films), against a bar of 10% and 69% for predicting no change", "least_change_taken_as_resolved": "17%"}}}, "atoms_in_the_cell": {"Hf": 19, "La": 5, "Nb": 7, "O": 66, "Y": 2}, "density_g_per_cm3": 7.457, "youngs_modulus_gpa": 111.712, "mean_coordination": 6.424, "mean_bond_length_angstrom": 2.165, "formation_energy_ev_per_atom": -3.567, "static_dielectric_constant": 18.664, "refractive_index": 2.088, "tauc_gap_ev": 4.736, "bulk_modulus_gpa": 112.673, "shear_modulus_gpa": 41.847, "electronic_dielectric_constant": 4.213, "hse06_gap_between_levels_at_gamma_ev": 4.307, "failures": [], "structure_from_the_learned_potential": {"cubic_cell_side_angstrom": 11.012, "positions_angstrom": {"Hf": [[6.71, 9.879, 6.891], [7.54, 8.381, 0.814], [10.042, 0.033, 2.998], [10.562, 2.367, 10.612], [8.261, 1.457, 7.987], [3.63, 8.931, 10.669], [10.468, 9.823, 6.532], [5.413, 10.86, 1.149], [1.095, 1.302, 7.847], [2.261, 6.04, 10.688], [0.967, 4.598, 2.304], [10.191, 4.597, 8.294], [4.81, 7.195, 7.851], [3.265, 9.846, 7.03], [5.628, 8.339, 4.183], [4.967, 1.127, 8.649], [8.748, 3.216, 3.344], [2.28, 7.358, 4.844], [10.879, 7.49, 2.601]], "La": [[5.697, 1.087, 4.564], [4.855, 5.566, 2.129], [2.832, 1.937, 0.454], [6.974, 4.272, 6.168], [0.116, 9.834, 10.671]], "Nb": [[3.322, 3.771, 5.257], [8.143, 6.304, 3.655], [8.44, 7.873, 8.841], [1.059, 7.602, 8.021], [1.245, 1.727, 4.623], [8.062, 1.231, 0.814], [5.262, 4.278, 9.33]], "O": [[4.957, 0.033, 6.805], [0.909, 5.815, 8.682], [1.905, 7.986, 9.843], [2.806, 4.581, 1.002], [4.722, 3.02, 6.234], [6.328, 2.801, 8.486], [4.051, 1.03, 2.05], [5.129, 8.406, 6.272], [8.744, 9.126, 10.31], [7.454, 10.395, 1.284], [5.915, 5.476, 7.907], [4.383, 0.142, 10.382], [1.697, 2.761, 6.317], [10.012, 4.807, 2.481], [8.889, 3.342, 7.413], [5.566, 8.929, 0.327], [10.064, 0.66, 0.841], [1.165, 6.094, 3.678], [9.009, 6.235, 8.053], [0.729, 6.344, 0.999], [8.295, 1.147, 2.824], [9.78, 4.329, 10.149], [7.053, 2.854, 4.372], [9.581, 7.384, 4.115], [0.435, 7.884, 6.227], [6.275, 1.635, 0.599], [3.002, 0.734, 8.024], [10.313, 9.328, 1.879], [9.868, 10.135, 4.717], [6.634, 7.557, 2.574], [6.77, 6.613, 4.925], [4.178, 8.959, 8.722], [7.29, 4.896, 2.501], [4.984, 9.858, 2.937], [6.058, 4.631, 10.917], [0.988, 0.523, 3.034], [6.731, 9.861, 4.887], [0.364, 2.981, 8.732], [3.062, 1.189, 4.551], [8.634, 9.193, 7.22], [8.772, 2.989, 1.214], [7.597, 6.9, 10.366], [1.78, 3.445, 3.788], [0.751, 0.423, 5.976], [2.827, 7.62, 7.114], [4.007, 2.858, 9.576], [2.422, 9.987, 0.801], [7.465, 0.833, 6.321], [3.037, 5.489, 5.775], [8.67, 1.676, 10.014], [1.324, 9.789, 7.816], [8.894, 7.032, 1.662], [3.852, 5.747, 9.259], [3.599, 7.137, 0.618], [0.74, 2.992, 1.012], [6.629, 8.161, 8.263], [1.394, 8.532, 3.356], [4.359, 4.031, 3.738], [8.737, 4.817, 4.741], [3.982, 7.183, 3.771], [2.921, 9.384, 5.155], [10.076, 0.481, 7.855], [0.961, 0.959, 10.003], [10.474, 8.34, 8.738], [6.756, 0.124, 8.677], [10.338, 2.133, 4.045]], "Y": [[2.759, 10.262, 3.094], [8.365, 5.136, 0.593]]}}, "structure_relaxed_by_dft": {"cubic_cell_side_angstrom": 10.995, "positions_angstrom": {"Hf": [[6.693, 9.856, 6.881], [7.532, 8.371, 0.813], [10.004, 0.033, 2.975], [10.542, 2.377, 10.611], [8.263, 1.453, 7.968], [3.631, 8.927, 10.644], [10.453, 9.798, 6.509], [5.401, 10.843, 1.137], [1.092, 1.287, 7.839], [2.26, 6.039, 10.67], [0.981, 4.584, 2.299], [10.207, 4.58, 8.273], [4.804, 7.173, 7.823], [3.266, 9.835, 7.015], [5.608, 8.329, 4.179], [4.964, 1.142, 8.61], [8.714, 3.218, 3.322], [2.272, 7.344, 4.838], [10.867, 7.466, 2.596]], "La": [[5.663, 1.074, 4.558], [4.861, 5.546, 2.14], [2.815, 1.896, 0.441], [6.964, 4.236, 6.162], [0.113, 9.824, 10.645]], "Nb": [[3.298, 3.753, 5.29], [8.135, 6.309, 3.66], [8.431, 7.869, 8.814], [1.07, 7.605, 8.014], [1.205, 1.731, 4.61], [8.043, 1.235, 0.796], [5.257, 4.269, 9.312]], "O": [[4.952, 0.037, 6.79], [0.929, 5.816, 8.692], [1.904, 7.997, 9.833], [2.791, 4.574, 0.998], [4.686, 2.981, 6.282], [6.341, 2.801, 8.473], [4.071, 1.048, 2.054], [5.109, 8.408, 6.26], [8.734, 9.123, 10.287], [7.446, 10.385, 1.28], [5.895, 5.455, 7.873], [4.379, 0.138, 10.346], [1.658, 2.758, 6.316], [10.006, 4.789, 2.461], [8.886, 3.337, 7.401], [5.567, 8.912, 0.333], [10.042, 0.664, 0.848], [1.156, 6.08, 3.683], [9.014, 6.218, 8.071], [0.719, 6.333, 0.996], [8.255, 1.158, 2.804], [9.779, 4.321, 10.13], [7.016, 2.852, 4.345], [9.583, 7.36, 4.134], [0.445, 7.877, 6.211], [6.256, 1.636, 0.563], [2.999, 0.732, 8.009], [10.297, 9.302, 1.866], [9.85, 10.119, 4.695], [6.611, 7.536, 2.566], [6.758, 6.621, 4.934], [4.174, 8.948, 8.7], [7.297, 4.883, 2.502], [4.975, 9.85, 2.935], [6.056, 4.637, 10.9], [0.97, 0.519, 3.034], [6.731, 9.841, 4.877], [0.381, 2.974, 8.731], [3.041, 1.204, 4.539], [8.616, 9.166, 7.197], [8.751, 2.991, 1.195], [7.591, 6.906, 10.36], [1.765, 3.453, 3.816], [0.759, 0.41, 5.968], [2.823, 7.618, 7.102], [3.994, 2.856, 9.549], [2.449, 10.008, 0.803], [7.448, 0.84, 6.306], [3.034, 5.486, 5.806], [8.671, 1.664, 9.987], [1.325, 9.772, 7.808], [8.877, 7.028, 1.686], [3.852, 5.75, 9.252], [3.596, 7.131, 0.619], [0.74, 2.957, 1.045], [6.608, 8.135, 8.241], [1.402, 8.514, 3.345], [4.356, 4.035, 3.787], [8.728, 4.8, 4.726], [3.983, 7.146, 3.776], [2.94, 9.361, 5.134], [10.061, 0.459, 7.843], [0.952, 0.95, 9.991], [10.452, 8.341, 8.703], [6.748, 0.121, 8.656], [10.308, 2.124, 4.023]], "Y": [[2.749, 10.258, 3.095], [8.367, 5.14, 0.58]]}}, "run_times": ["melt and quench on the learned potential PET-MAD-S 1.6 (with VASP's single points, to correct its pressure), 6 runs (99 to 102 atoms): 6,703 to 15,864 s each on 4 vCPUs (AMD EPYC).", "r²SCAN+rVV10 relaxation in VASP, 6 runs (99 to 102 atoms): 354 to 2,585 s each on 16 vCPUs (AMD EPYC, Intel Xeon).", "r²SCAN response to a field in VASP, 4 runs (99 to 102 atoms): 3,583 to 4,807 s each on 16 vCPUs (AMD EPYC).", "r²SCAN+rVV10 force constants in VASP, 4 runs (99 to 102 atoms): 1,069 to 1,288 s each on 16 vCPUs (AMD EPYC, Intel Xeon).", "r²SCAN+rVV10 elastic constants in VASP, 6 runs (99 to 102 atoms): 1,744 to 3,958 s each on 16 vCPUs (AMD EPYC, Intel Xeon).", "HSE06 levels in VASP, 4 runs (99 to 102 atoms): 349 to 1,084 s each on 16 vCPUs (AMD EPYC, Intel Xeon).", "r²SCAN optical spectrum in VASP, 4 runs (99 to 102 atoms): 663 to 1,616 s each on 16 vCPUs (AMD EPYC, Intel Xeon).", "r²SCAN response to a field in VASP (again, by damped steps, as the Born charges had missed their sum rule) (99 atoms): 5,552 s on 16 vCPUs (AMD EPYC)."]}